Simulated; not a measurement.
{"formula": "In2Ta2NbS6", "space_group": "R32", "property": "electric field gradients and quadrupole couplings", "method": {"name": "r²SCAN", "program": "dft", "known_error": "In our tests on 74 crystals, 83 quadrupole couplings of various elements lay typically 10% from the measured ones, and within 25% four times in five, though small ones can be far off."}, "notes": ["The gradients are for atoms at rest. Vzz is the tensor's principal value of largest size. A coupling is the size of eQVzz/h, for the isotope's tabulated quadrupole moment Q (Stone, IAEA, INDC(NDS)-0833, 2021).", "Spin–orbit coupling is left out, which can move the gradients at and beside In and Ta. In our tests it moved some heavy elements' by next to nothing, and Bi's in Bi₂Se₃ by over half."], "caution": "Some of these results are doubtful; see the notes after them.", "structure": {"cell": {"a": 5.806, "c": 25.418}, "sites": [["In", "6c", 0, 0, 0.1416], ["Ta", "6c", 0, 0, 0.3332], ["Nb", "3a", 0, 0, 0], ["S", "18f", 0.0006, 0.3381, 0.061]], "relaxed_in": "r²SCAN", "starting_structure": "a calculated one, made by putting other elements into a structure from the Materials Project or the Crystallography Open Database and relaxing it with the learned potential PET-OMat"}, "values": {"sites": {"In": {"Vzz_1e21_V_per_m2": -5.65, "asymmetry": 0.0, "Vzz_axis": "along c", "isotope": "115In", "quadrupole_coupling_size_MHz": 105, "highest_NQR_line_MHz": 17.6}, "Ta": {"Vzz_1e21_V_per_m2": -7.36, "asymmetry": 0.0, "isotope": "181Ta", "quadrupole_coupling_size_MHz": 564, "highest_NQR_line_MHz": 121}, "Nb": {"Vzz_1e21_V_per_m2": -3.3, "asymmetry": 0.0, "isotope": "93Nb", "quadrupole_coupling_size_MHz": 25.5, "highest_NQR_line_MHz": 4.25}, "S": {"Vzz_1e21_V_per_m2": 2.43, "asymmetry": 0.61, "isotope": "33S", "quadrupole_coupling_size_MHz": 4.08, "highest_NQR_line_MHz": 2.16}}}, "ground_state": {"method": "r²SCAN", "program": "dft", "energy_above_hull_meV_per_atom": 2, "magnetic_order": "none"}, "notes_on_the_results": {"notes": ["By Löwdin's projections, In's p orbital along the axis of Vzz holds 0.43 electrons, and the two across it 0.36 each on average. These counts move charge from anions to cations, so they compare only between sites with like neighbours, and to about 0.03 electron. In our tests an imbalance of under 0.2 electron followed the gradient poorly.", "At Ta, Nb and S, a coarser mesh of k-points may change the gradient by up to a quarter, or by 0.04 × 10²¹ V/m² where it is small.", "The remaining notes are on the crystal's structure and ground state.", "The crystal's relaxation moved far from the starting structure."]}, "run_times": {"this_property": ["r²SCAN single point with electric field gradients (11 atoms, 864 k-points): 17 s on 16 vCPUs (AMD EPYC).", "r²SCAN single point with electric field gradients (11 atoms, 392 k-points): 28 s on 4 vCPUs (AMD EPYC).", "r²SCAN single point (11 atoms, 392 k-points): 36 s on 4 vCPUs (AMD EPYC).", "Together these used 8.8 vCPU-minutes."]}}